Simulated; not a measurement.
{"formula": "La6SbS4", "space_group": "Cmcm", "property": "relaxed structure and formation energy", "method": {"name": "r²SCAN+rVV10", "program": "dft", "known_error": "On compounds with a large volume per atom in our tests, it missed measured formation enthalpies by 0.06 eV per atom and volumes by 1.7% on average. Its competing phases and elements may have used any of our builds. Put on one zero, their energies agreed within 0.13 meV per atom in nine of ten, but about one magnetic run in fifty ended in another state."}, "notes": ["A learned potential took the relaxation's first steps, and DFT finished it. No distortion of lower symmetry was looked for, except any that an order of spins or orbitals brings, so the crystal may be unstable against one.", "The values with spin–orbit coupling rest on a further run, with no atom moved and the spins started along c. All the others leave it out.", "The hull is built from a list of measured and predicted phases of these elements, in the same method. Most of those were relaxed by a learned potential and then loosely by DFT, which in a few left the potential's cell as it was.", "The states at the Fermi level are averaged over about 0.1 eV.", "A label such as La1 counts that element's sites, in the structure's order.", "The formation energy is relative to double hcp La, rhombohedral Sb and orthorhombic S₈.", "Our list of phases has no other structure of this formula, so none was compared.", "r²SCAN+rVV10 can give a metal moments that are too large, or that the real one lacks, and can choose the wrong order."], "values": {"formation_energy_eV_per_atom": -2.045, "energy_above_hull_meV_per_atom": 46, "cohesive_energy_eV_per_atom": 5.72, "band_gap_eV": 0.0, "states_at_fermi_level_per_eV_per_atom": 0.68, "unenhanced_sommerfeld_coefficient_mJ_per_K2_per_mol_of_atoms": 1.59, "density_g_per_cm3": 5.86, "volume_Å3_per_atom": 27.93, "magnetic_order": "antiferromagnetic", "kind_of_order_is_decided_in_this_method": true, "net_moment_μB_per_formula_unit": 0.0, "formation_energy_with_spin_orbit_eV_per_atom": -2.046, "band_gap_with_spin_orbit_eV": 0.0, "states_at_fermi_level_with_spin_orbit_per_eV_per_atom": 0.68, "dimensions_of_bonding": 3, "is_polar": false, "nearest_neighbours_Å": {"La–S": 2.86, "La–Sb": 3.21}, "neighbours": {"La1": "6 S (2 at 2.89 and 4 at 2.96 Å) and 12 La at 4.02 to 4.24 Å [LaS₆ octahedron]", "La2": "2 S at 2.86 Å (143° apart), 2 Sb at 3.21 Å and 4 La at 3.99 Å", "La3": "5 S (2 at 2.92, 1 at 2.93 and 2 at 2.96 Å), 1 Sb at 3.74 Å and 10 La at 4.02 to 4.24 Å", "La4": "3 S (1 at 2.88 and 2 at 2.92 Å), 2 Sb at 3.31 Å and 8 La at 3.87 to 4.05 Å", "Sb": "8 La (2 at 3.21, 4 at 3.31 and 2 at 3.74 Å) [1 more La at 4.43 Å]", "S1": "6 La (1 at 2.86, 1 at 2.89 and 4 at 2.92 Å)", "S2": "6 La (1 at 2.88, 1 at 2.93 and 4 at 2.96 Å)"}, "lowest_mixture_of_other_formulas": [{"formula": "LaS", "space_group": "Fm-3m", "share_of_atoms": 0.727, "formation_energy_eV_per_atom": -2.466, "structure_is_from": "the Materials Project"}, {"formula": "La2Sb", "space_group": "I4/mmm", "share_of_atoms": 0.273, "formation_energy_eV_per_atom": -1.091, "structure_is_from": "the Materials Project"}], "energy_above_that_mixture_meV_per_atom": 46}, "structure": {"cell": {"a": 4.243, "b": 13.673, "c": 21.179}, "sites": [["La", "4a", 0, 0, 0], ["La", "4c", 0, 0.1606, 0.25], ["La", "8f", 0, 0.2695, 0.5875], ["La", "8f", 0, 0.4577, 0.1587], ["Sb", "4c", 0, 0.8366, 0.25], ["S", "8f", 0, 0.0935, 0.1223], ["S", "8f", 0, 0.3609, 0.0378]], "relaxed_in": "r²SCAN+rVV10", "before_relaxation": {"source": "a calculated one from the Alexandria database", "space_group": "Cmcm", "cell": {"a": 4.25, "b": 13.714, "c": 21.236}, "sites": [["La", "4a", 0, 0, 0], ["La", "4c", 0, 0.1611, 0.25], ["La", "8f", 0, 0.271, 0.5858], ["La", "8f", 0, 0.4579, 0.1576], ["Sb", "4c", 0, 0.8396, 0.25], ["S", "8f", 0, 0.0938, 0.1226], ["S", "8f", 0, 0.3611, 0.0384]]}}, "notes_on_the_results": {"notes": ["Through its 2 to 6 S, each La shares edges with 0 to 12 La, and corners with 6 to 10 La (La–S–La 87 to 179°). That count leaves out Sb.", "The relaxed crystal is itself among the listed phases, one from Alexandria."]}, "run_times": {"relaxation_and_ground_state": ["The learned potential PET-MAD, first guess at the structure, which DFT may not use (22 atoms): 16 s on 4 vCPUs (AMD EPYC).", "r²SCAN+rVV10 single point, 13 runs: from 18 s (22 atoms, 54 k-points, light settings) to 4.5 min (44 atoms, 48 k-points, spin-polarised, light settings) on 16 vCPUs, summing to 20 min.", "r²SCAN+rVV10 relaxation, 2 runs (spin-polarised): 1.7 min (44 atoms, 42 k-points, 5 steps) and 2.1 min (22 atoms, 96 k-points, 6 steps) on 16 vCPUs (Intel Xeon).", "r²SCAN+rVV10 single point with band energies (44 atoms, 80 k-points, bands at 62 k-points, spin-polarised): 4.8 min on 16 vCPUs (Intel Xeon).", "r²SCAN+rVV10 single point with density of states (44 atoms, 24 k-points, 192-point k-mesh for the density of states, spin-polarised): 5.1 min on 16 vCPUs (Intel Xeon).", "r²SCAN+rVV10+SOC single point with density of states (44 atoms, 24 k-points, 192-point k-mesh for the density of states): 27 min on 16 vCPUs (Intel Xeon).", "Together these used 16 vCPU-hours."]}}